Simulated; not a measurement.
{"material": "Mg(0001) on Mo-ended Mo₃Si(001) (A15 structure)", "family": "metal films on silicides and a germanide", "design": {"metal": "Mg(0001)", "substrate": "Mo3Si(001):Mo"}, "interface": "Mg(0001) on Mo-ended Mo₃Si(001) (A15 structure)", "metal_structure": "hcp", "model": "A clean film on a clean face, at 0 K. It is strained to a common cell with at least six of its atoms to a layer, and never to a smaller one or a multiple of that, even where the two lattices match, so it usually meets the face at many different sites. The work of adhesion is the work to part them, or twice the metal's surface energy if that is less. The contact angle follows from it by the Young–Dupré equation.", "method": "r²SCAN+rVV10 with PAW at 450 eV, in the DFT code. The learned potential PET-MAD searched for the face's reconstruction and the film's placing, and DFT relaxed the lowest that it found, with the ceramic's lower half held and the film's outer layers rigid. There is no dipole correction. Each material's crystal and surface energy, and an insulator's band edges, were calculated once beforehand, and aren't among this design's timed runs.", "check_against_measurements": {"summary": "No measurement of wetting was found for these crystals, so the values are unchecked. On insulating oxides and halides, the same method's changes were 0.73 J/m² off, against 0.84 for predicting none.", "properties": {}}, "known_limit": "The work to part is the strained film's, while the metal's surface energy is the unstrained one. The contact angle, the cap on the work of adhesion and any interface energy therefore mix the two, and may be biased where the strain changes the film's area by over 5%, as it does in this cell. The size of that bias wasn't calculated.", "warnings": ["This face's ending names its highest atoms, or an ionic crystal's highest cation, which needn't make up its whole outer plane."], "work_of_adhesion_J_per_m2": 1.33, "work_to_part_J_per_m2": 2.24, "work_to_part_before_sides_relax_J_per_m2": 2.75, "work_to_part_by_PET_MAD_J_per_m2": 2.01, "given_back_as_sides_relax_J_per_m2": {"film": 0.43, "ceramic": 0.08}, "contact_angle_degrees": 0, "metal_surface_energy_J_per_m2": 0.66, "ceramic_surface_energy_mean_of_both_faces_J_per_m2": 3.13, "first_layer_above_highest_ceramic_atom_angstrom": 1.83, "first_layer_to_nearest_ceramic_atom": {"Mg–Mo": {"least_angstrom": 2.69, "mean_angstrom": 2.84, "film_atoms": 15, "film_atoms_near_the_least": 15, "near_means_within_angstrom": 0.35}, "Mg–Si": {"least_angstrom": 2.7, "mean_angstrom": 3.58, "film_atoms": 15, "film_atoms_near_the_least": 5, "near_means_within_angstrom": 0.35}}, "in_the_top_angstrom_of_a_cell_of_the_bare_face": "1 Mo and 1 Si", "area_angstrom2": 118.8, "film_principal_strains": [-0.0318, -0.0683], "angle_as_laid_between_film_shortest_in_plane_bond_and_face_shortest_repeat_degrees": 12.5, "k_mesh": [3, 3, 1], "crystals": ["Mo₃Si is indexed in Pm-3n, with a = 4.874 Å, as DFT relaxed it. It started from the Crystallography Open Database's entry 1539541, which PET-MAD relaxed first."], "structure_relaxed_by_PET_MAD": {"cell_angstrom": [[4.874, 9.748, 0.0], [-9.748, 4.874, 0.0], [0.0, 0.0, 29.596]], "elements": ["Mo", "Mo", "Mo", "Mo", "Mo", "Mo", "Mo", "Mo", "Mo", "Mo", "Si", "Si", "Si", "Si", "Si", "Mo", "Mo", "Mo", "Mo", "Mo", "Mo", "Mo", "Mo", "Mo", "Mo", "Mo", "Mo", "Mo", "Mo", "Mo", "Si", "Si", "Si", "Si", "Si", "Mo", "Mo", "Mo", "Mo", "Mo", "Mo", "Mo", "Mo", "Mo", "Mo", "Mo", "Mo", "Mo", "Mo", "Mo", "Si", "Si", "Si", "Si", "Si", "Mo", "Mo", "Mo", "Mo", "Mo", "Mo", "Mo", "Mo", "Mo", "Mo", "Mo", "Mo", "Mo", "Mo", "Mo", "Si", "Si", "Si", "Si", "Si", "Mo", "Mo", "Mo", "Mo", "Mo", "Mg", "Mg", "Mg", "Mg", "Mg", "Mg", "Mg", "Mg", "Mg", "Mg", "Mg", "Mg", "Mg", "Mg", "Mg", "Mg", "Mg", "Mg", "Mg", "Mg", "Mg", "Mg", "Mg", "Mg", "Mg", "Mg", "Mg", "Mg", "Mg", "Mg", "Mg", "Mg", "Mg", "Mg", "Mg", "Mg", "Mg", "Mg", "Mg", "Mg", "Mg", "Mg", "Mg", "Mg", "Mg", "Mg", "Mg", "Mg", "Mg", "Mg", "Mg", "Mg", "Mg", "Mg", "Mg", "Mg", "Mg", "Mg", "Mg", "Mg"], "positions_angstrom": [[-3.638, 4.873, 5.65], [-3.638, 9.747, 5.65], [-8.512, 4.873, 5.65], [1.236, 4.873, 5.65], [1.236, 9.747, 5.65], [-1.237, 4.875, 5.65], [-1.237, 9.749, 5.65], [-6.111, 4.875, 5.65], [-6.111, 9.749, 5.65], [3.637, 9.749, 5.65], [-2.438, 7.311, 5.5], [-2.438, 12.185, 5.5], [-7.312, 7.311, 5.5], [2.436, 7.311, 5.5], [-2.438, 2.437, 5.5], [-4.874, 7.311, 6.526], [-4.874, 12.185, 6.526], [-0.0, 2.437, 6.526], [-0.0, 7.311, 6.526], [-4.874, 2.437, 6.526], [-2.437, 8.522, 7.917], [-2.437, 13.396, 7.917], [-7.311, 8.522, 7.917], [2.437, 8.522, 7.917], [-2.437, 3.648, 7.917], [-2.438, 6.1, 7.917], [-2.438, 10.974, 7.917], [-7.312, 6.1, 7.917], [2.437, 6.1, 7.917], [-2.438, 1.226, 7.917], [-4.874, 4.874, 7.918], [-4.874, 9.748, 7.918], [4.874, 9.748, 7.918], [-0.0, 4.874, 7.918], [-0.0, 9.748, 7.918], [-4.874, 7.311, 9.074], [-4.874, 12.185, 9.074], [-0.0, 2.437, 9.074], [-0.0, 7.311, 9.074], [-4.874, 2.437, 9.074], [-3.658, 4.874, 10.346], [-3.662, 9.746, 10.317], [-8.534, 4.877, 10.372], [1.218, 4.866, 10.363], [1.214, 9.748, 10.326], [-1.213, 4.866, 10.36], [-1.217, 9.752, 10.317], [-6.098, 4.87, 10.365], [-6.092, 9.74, 10.339], [3.657, 9.756, 10.344], [-2.436, 7.295, 10.328], [-2.44, 12.19, 10.368], [-7.32, 7.308, 10.385], [2.44, 7.311, 10.343], [-2.429, 2.448, 10.36], [-4.885, 7.296, 11.555], [-4.864, 12.188, 11.548], [0.008, 2.446, 11.599], [0.003, 7.302, 11.549], [-4.885, 2.434, 11.547], [-2.439, 8.545, 12.63], [-7.341, 3.641, 12.833], [-7.278, 8.536, 12.807], [2.418, 8.552, 12.709], [-2.425, 3.684, 12.784], [-2.44, 6.092, 12.763], [-2.44, 10.917, 12.755], [-7.308, 6.053, 12.822], [2.481, 6.079, 12.737], [2.397, 10.972, 12.725], [-4.865, 4.836, 12.78], [-4.856, 9.729, 12.764], [-0.038, 0.031, 12.833], [0.022, 4.895, 12.857], [-0.014, 9.727, 12.769], [-4.728, 7.222, 13.916], [-4.991, 12.193, 13.901], [-0.076, 2.49, 14.008], [0.152, 7.352, 13.914], [-4.956, 2.324, 13.885], [-4.134, 6.548, 16.548], [-5.018, 9.572, 15.538], [-8.188, 9.926, 15.379], [-11.091, 10.205, 15.47], [-2.71, 11.804, 15.71], [-5.936, 12.184, 16.477], [-9.081, 12.506, 16.618], [-2.147, 8.384, 15.455], [-0.94, 14.318, 15.343], [-3.924, 14.556, 15.444], [-6.893, 14.758, 15.381], [-0.096, 10.48, 16.28], [-2.201, 16.987, 15.669], [-5.022, 17.182, 16.693], [-7.849, 17.603, 15.787], [-2.103, 6.737, 18.708], [-3.133, 9.633, 18.265], [-6.069, 10.235, 18.754], [-8.979, 10.813, 18.946], [-1.196, 11.95, 18.801], [-4.078, 12.532, 18.856], [-7.106, 13.185, 18.964], [-10.018, 13.914, 19.032], [0.743, 14.193, 18.738], [-2.162, 14.87, 18.233], [-5.07, 15.364, 18.947], [-7.97, 16.11, 18.654], [-5.11, 7.395, 19.084], [-8.014, 7.962, 18.892], [-6.145, 18.429, 18.985], [-3.883, 6.131, 21.534], [-4.858, 9.055, 21.534], [-7.782, 9.705, 21.534], [-10.706, 10.355, 21.534], [-2.908, 11.33, 21.534], [-5.832, 11.98, 21.534], [-8.757, 12.629, 21.534], [-1.933, 8.405, 21.534], [-0.958, 13.604, 21.534], [-3.883, 14.254, 21.534], [-6.807, 14.904, 21.534], [0.016, 10.68, 21.534], [-1.933, 16.529, 21.534], [-4.858, 17.178, 21.534], [-7.782, 17.828, 21.534], [-2.258, 6.672, 24.096], [-3.233, 9.597, 24.096], [-6.157, 10.246, 24.096], [-9.082, 10.896, 24.096], [-1.283, 11.871, 24.096], [-4.208, 12.521, 24.096], [-7.132, 13.171, 24.096], [-10.057, 13.821, 24.096], [0.666, 14.146, 24.096], [-2.258, 14.796, 24.096], [-5.182, 15.446, 24.096], [-8.107, 16.095, 24.096], [-5.182, 7.322, 24.096], [-8.107, 7.972, 24.096], [-6.157, 18.37, 24.096]]}, "structure_relaxed_by_DFT": {"cell_angstrom": [[4.874, 9.748, 0.0], [-9.748, 4.874, 0.0], [0.0, 0.0, 29.596]], "elements": ["Mo", "Mo", "Mo", "Mo", "Mo", "Mo", "Mo", "Mo", "Mo", "Mo", "Si", "Si", "Si", "Si", "Si", "Mo", "Mo", "Mo", "Mo", "Mo", "Mo", "Mo", "Mo", "Mo", "Mo", "Mo", "Mo", "Mo", "Mo", "Mo", "Si", "Si", "Si", "Si", "Si", "Mo", "Mo", "Mo", "Mo", "Mo", "Mo", "Mo", "Mo", "Mo", "Mo", "Mo", "Mo", "Mo", "Mo", "Mo", "Si", "Si", "Si", "Si", "Si", "Mo", "Mo", "Mo", "Mo", "Mo", "Mo", "Mo", "Mo", "Mo", "Mo", "Mo", "Mo", "Mo", "Mo", "Mo", "Si", "Si", "Si", "Si", "Si", "Mo", "Mo", "Mo", "Mo", "Mo", "Mg", "Mg", "Mg", "Mg", "Mg", "Mg", "Mg", "Mg", "Mg", "Mg", "Mg", "Mg", "Mg", "Mg", "Mg", "Mg", "Mg", "Mg", "Mg", "Mg", "Mg", "Mg", "Mg", "Mg", "Mg", "Mg", "Mg", "Mg", "Mg", "Mg", "Mg", "Mg", "Mg", "Mg", "Mg", "Mg", "Mg", "Mg", "Mg", "Mg", "Mg", "Mg", "Mg", "Mg", "Mg", "Mg", "Mg", "Mg", "Mg", "Mg", "Mg", "Mg", "Mg", "Mg", "Mg", "Mg", "Mg", "Mg", "Mg", "Mg"], "positions_angstrom": [[-3.638, 4.873, 5.65], [-3.638, 9.747, 5.65], [-8.512, 4.873, 5.65], [1.236, 4.873, 5.65], [1.236, 9.747, 5.65], [-1.237, 4.875, 5.65], [-1.237, 9.749, 5.65], [-6.111, 4.875, 5.65], [-6.111, 9.749, 5.65], [3.637, 9.749, 5.65], [-2.438, 7.311, 5.5], [-2.438, 12.185, 5.5], [-7.312, 7.311, 5.5], [2.436, 7.311, 5.5], [-2.438, 2.437, 5.5], [-4.874, 7.311, 6.526], [-4.874, 12.185, 6.526], [-0.0, 2.437, 6.526], [-0.0, 7.311, 6.526], [-4.874, 2.437, 6.526], [-2.437, 8.522, 7.917], [-2.437, 13.396, 7.917], [-7.311, 8.522, 7.917], [2.437, 8.522, 7.917], [-2.437, 3.648, 7.917], [-2.438, 6.1, 7.917], [-2.438, 10.974, 7.917], [-7.312, 6.1, 7.917], [2.437, 6.1, 7.917], [-2.438, 1.226, 7.917], [-4.874, 4.874, 7.918], [-4.874, 9.748, 7.918], [4.874, 9.748, 7.918], [-0.0, 4.874, 7.918], [-0.0, 9.748, 7.918], [-4.874, 7.311, 9.074], [-4.874, 12.185, 9.074], [0.0, 2.437, 9.074], [0.0, 7.311, 9.074], [-4.874, 2.437, 9.074], [-3.656, 4.874, 10.366], [-3.66, 9.755, 10.323], [-8.532, 4.876, 10.381], [1.218, 4.875, 10.369], [1.215, 9.753, 10.355], [-1.212, 4.872, 10.372], [-1.208, 9.752, 10.336], [-6.096, 4.869, 10.377], [-6.091, 9.743, 10.356], [3.658, 9.752, 10.355], [-2.439, 7.29, 10.311], [-2.435, 12.19, 10.358], [-7.322, 7.31, 10.362], [2.44, 7.309, 10.331], [-2.425, 2.444, 10.349], [-4.884, 7.301, 11.536], [-4.861, 12.19, 11.529], [0.008, 2.445, 11.579], [0.008, 7.313, 11.534], [-4.886, 2.431, 11.529], [-2.429, 8.54, 12.603], [-7.341, 3.64, 12.859], [-7.279, 8.534, 12.808], [2.434, 8.54, 12.724], [-2.425, 3.681, 12.792], [-2.427, 6.106, 12.792], [-2.448, 10.927, 12.772], [-7.306, 6.068, 12.82], [2.475, 6.092, 12.756], [2.398, 10.978, 12.74], [-4.851, 4.842, 12.829], [-4.851, 9.731, 12.795], [-0.043, 0.034, 12.856], [0.025, 4.886, 12.873], [-0.013, 9.723, 12.904], [-4.773, 7.246, 13.876], [-4.943, 12.207, 13.87], [-0.04, 2.477, 13.968], [0.118, 7.304, 13.898], [-4.956, 2.38, 13.846], [-4.131, 6.646, 16.514], [-5.013, 9.591, 15.498], [-8.211, 9.88, 15.341], [-11.113, 10.158, 15.428], [-2.666, 11.789, 15.693], [-6.012, 12.155, 16.401], [-9.174, 12.414, 16.607], [-2.156, 8.397, 15.361], [-0.876, 14.339, 15.36], [-3.883, 14.537, 15.409], [-6.784, 14.76, 15.321], [-0.025, 10.326, 16.033], [-2.2, 16.986, 15.644], [-5.03, 17.156, 16.652], [-7.848, 17.557, 15.725], [-2.111, 6.716, 18.696], [-3.154, 9.597, 18.219], [-6.086, 10.229, 18.703], [-8.989, 10.809, 18.947], [-1.185, 11.915, 18.643], [-4.097, 12.524, 18.779], [-7.128, 13.187, 18.89], [-10.038, 13.906, 18.976], [0.736, 14.182, 18.657], [-2.186, 14.863, 18.273], [-5.101, 15.371, 18.927], [-7.986, 16.083, 18.548], [-5.126, 7.379, 19.053], [-8.027, 7.968, 18.836], [-6.156, 18.416, 18.93], [-3.886, 6.127, 21.448], [-4.86, 9.052, 21.448], [-7.785, 9.701, 21.448], [-10.709, 10.351, 21.448], [-2.911, 11.326, 21.448], [-5.835, 11.976, 21.448], [-8.76, 12.626, 21.448], [-1.936, 8.402, 21.448], [-0.961, 13.601, 21.448], [-3.886, 14.251, 21.448], [-6.81, 14.9, 21.448], [0.014, 10.676, 21.448], [-1.936, 16.525, 21.448], [-4.86, 17.175, 21.448], [-7.785, 17.825, 21.448], [-2.261, 6.669, 24.011], [-3.236, 9.593, 24.011], [-6.16, 10.243, 24.011], [-9.085, 10.893, 24.011], [-1.286, 11.868, 24.011], [-4.211, 12.518, 24.011], [-7.135, 13.167, 24.011], [-10.06, 13.817, 24.011], [0.664, 14.142, 24.011], [-2.261, 14.792, 24.011], [-5.185, 15.442, 24.011], [-8.11, 16.092, 24.011], [-5.185, 7.318, 24.011], [-8.11, 7.968, 24.011], [-6.16, 18.366, 24.011]]}, "work_of_adhesion_is_capped": "The calculated work to part is larger than the metal's own work of cohesion, so the work of adhesion is the latter. The work to part is the interface's, and a margin of under about 0.1 J/m² doesn't settle which would break first.", "run_times": ["search of a film's placings with PET-MAD (140 atoms): 273 s on 16 vCPUs (AMD EPYC).", "r²SCAN+rVV10 relaxation of a slab, 5 runs (60 to 140 atoms): 72 to 1,125 s each on 16 vCPUs (AMD EPYC, Intel Xeon)."]}